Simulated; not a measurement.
{"formula": "SrAu4Ga", "space_group": "Cmcm", "property": "relaxed structure and formation energy", "method": {"name": "r²SCAN", "program": "dft", "known_error": "On alloys and other crystals with few anions or none in our tests, it missed measured formation enthalpies by 0.05 eV per atom and volumes by 1.5% on average. Its competing phases and elements may have used any of our builds. Put on one zero, their energies agreed within 0.13 meV per atom in nine of ten, but about one magnetic run in fifty ended in another state."}, "notes": ["A learned potential took the relaxation's first steps, and DFT finished it. No distortion of lower symmetry was looked for, except any that an order of spins or orbitals brings, so the crystal may be unstable against one.", "The values with spin–orbit coupling rest on a further run, with no atom moved. All the others leave it out.", "The hull is built from a list of measured and predicted phases of these elements, in the same method. Most of those were relaxed by a learned potential and then loosely by DFT, which in a few left the potential's cell as it was.", "In our tests the cohesive energies of 22 transition metals missed by 0.4 eV per atom on average, and a compound carries its elements' errors in proportion.", "The states at the Fermi level are averaged over about 0.1 eV.", "A label such as Au1 counts that element's sites, in the structure's order.", "The formation energy is relative to fcc Sr (ferromagnetic in r²SCAN, unlike the real metal; the moments lower that metal by about 8 meV per Sr atom), fcc Au and α-Ga.", "Our list of phases has no other structure of this formula, so none was compared."], "values": {"formation_energy_eV_per_atom": -0.441, "energy_above_hull_meV_per_atom": 93, "cohesive_energy_eV_per_atom": 3.5, "band_gap_eV": 0.0, "states_at_fermi_level_per_eV_per_atom": 0.31, "unenhanced_sommerfeld_coefficient_mJ_per_K2_per_mol_of_atoms": 0.73, "density_g_per_cm3": 12.66, "volume_Å3_per_atom": 20.66, "magnetic_order": "none", "formation_energy_with_spin_orbit_eV_per_atom": -0.436, "band_gap_with_spin_orbit_eV": 0.0, "states_at_fermi_level_with_spin_orbit_per_eV_per_atom": 0.33, "dimensions_of_bonding": 3, "is_polar": false, "nearest_neighbours_Å": {"Au–Ga": 2.55, "Au–Au": 2.76, "Sr–Au": 3.1}, "neighbours": {"Sr": "11 Au at 3.10 to 3.48 Å and 2 Ga at 3.34 Å", "Au1": "8 Au (2 at 2.88, 4 at 3.05 and 2 at 3.44 Å) and 4 Sr at 3.33 Å [cuboctahedron]", "Au2": "1 Ga at 2.64 Å, 8 Au (4 at 3.03 and 4 at 3.05 Å) and 3 Sr (1 at 3.10 and 2 at 3.48 Å) [cuboctahedron]", "Au3": "3 Ga (1 at 2.55 and 2 at 2.78 Å), 4 Au (1 at 2.76, 1 at 2.88 and 2 at 3.03 Å) and 2 Sr at 3.17 Å", "Ga": "7 Au (2 at 2.55, 1 at 2.64 and 4 at 2.78 Å) and 2 Sr at 3.34 Å"}, "lowest_mixture_of_other_formulas": [{"formula": "Sr2Au6Ga3", "space_group": "R-3c", "share_of_atoms": 0.524, "formation_energy_eV_per_atom": -0.605, "structure_is_from": "the Materials Project"}, {"formula": "SrAu5", "space_group": "P6/mmm", "share_of_atoms": 0.429, "formation_energy_eV_per_atom": -0.482, "structure_is_from": "the Materials Project"}, {"formula": "AuGa", "space_group": "Pnma", "share_of_atoms": 0.048, "formation_energy_eV_per_atom": -0.219, "structure_is_from": "the Materials Project"}], "energy_above_that_mixture_meV_per_atom": 93}, "structure": {"cell": {"a": 4.356, "b": 16.563, "c": 6.873}, "sites": [["Sr", "4c", 0, 0.3892, 0.25], ["Au", "4a", 0, 0, 0], ["Au", "4c", 0, 0.5765, 0.25], ["Au", "8f", 0, 0.1728, 0.0493], ["Ga", "4c", 0, 0.7361, 0.25]], "relaxed_in": "r²SCAN", "before_relaxation": {"source": "a calculated one from the Alexandria database", "space_group": "Cmcm", "cell": {"a": 4.455, "b": 16.681, "c": 6.888}, "sites": [["Sr", "4c", 0, 0.3875, 0.25], ["Au", "4a", 0, 0, 0], ["Au", "4c", 0, 0.5744, 0.25], ["Au", "8f", 0, 0.173, 0.0478], ["Ga", "4c", 0, 0.7333, 0.25]]}}, "notes_on_the_results": {"notes": ["No lower state came from starting with parallel spins."]}, "run_times": {"relaxation_and_ground_state": ["The learned potential PET-MAD, first guess at the structure, which DFT may not use (12 atoms): 11 s on 4 vCPUs (AMD EPYC).", "r²SCAN single point, 4 runs (12 atoms): from 24 s (160 k-points, light settings) to 52 s (160 k-points, spin-polarised, light settings) on 4 vCPUs (Intel Xeon), summing to 2.6 min.", "r²SCAN single point (12 atoms, 360 k-points): 14 s on 16 vCPUs (Intel Xeon).", "r²SCAN relaxation, 2 runs (12 atoms): 22 s (360 k-points, 5 steps) and 24 s (162 k-points, 6 steps) on 16 vCPUs (Intel Xeon).", "r²SCAN single point with band energies (12 atoms, 200 k-points, bands at 175 k-points): 27 s on 16 vCPUs (Intel Xeon).", "r²SCAN single point with density of states (12 atoms, 135 k-points, 1,080-point k-mesh for the density of states): 23 s on 16 vCPUs (Intel Xeon).", "r²SCAN+SOC single point with density of states (12 atoms, 135 k-points, 1,080-point k-mesh for the density of states): 90 s on 16 vCPUs (Intel Xeon).", "Together these used 64 vCPU-minutes."]}}